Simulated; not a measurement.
{"formula": "SnCl2", "space_group": "Pnma", "property": "the gap and the moments in HISS, a hybrid with two range separations", "method": {"name": "a middle-range hybrid, starting from the crystal as relaxed in r²SCAN+rVV10", "program": "dft", "run_in": "HISS", "in_general": "HISS has exact exchange only at middle range (Lucero et al., 2012). Spin–orbit coupling and zero-point motion are left out. Allowing for those, in our tests it usually beat HSE06 in main-group semiconductors above 1.5 eV (tetrahedral ones mostly within 0.3), copper and silver halides, and wide-gap ionic crystals, though there it stays too narrow. Narrower gaps were too wide, and transition-metal oxides' by up to 3 eV. The DFT code gives the levels and the moments, and our own scripts find the band edges among them.", "caveats": ["The authors of HISS fitted its three parameters partly to the band gaps of a small set of solids, and this crystal may have been among them."]}, "notes": ["The DFT code calculated the crystal as relaxed in r²SCAN+rVV10, with no atom moved, in HISS, which has exact exchange only at middle range, on PBE: at most 36%, where two electrons are 0.8 Å apart, and none where they meet or are far apart."], "structure": {"cell": {"a": 7.828, "b": 4.315, "c": 9.305}, "sites": [["Sn", "4c", 0.2306, 0.25, 0.0708], ["Cl", "4c", 0.0226, 0.25, 0.848], ["Cl", "4c", 0.143, 0.25, 0.4222]], "relaxed_in": "r²SCAN+rVV10", "starting_structure": "a measured one from the Crystallography Open Database"}, "values": {"band_gap_by_HISS_in_eV": 4.25, "excess_of_the_least_direct_gap_over_the_band_gap_by_HISS_in_eV": 0.27}, "notes_on_the_results": {"notes": ["Band gap (HISS): 4.25 eV, indirect, from a point near k = (0, 0.33, 0) to the zone-boundary point k = (0.5, 0, 0.5). The least direct gap is 4.52 eV, at a point near k = (0.43, 0, 0.22). r²SCAN+rVV10's own gap is 3.37 eV, and its least direct gap is 3.60 eV. Here k is in the reciprocal axes of the conventional cell."]}, "run_times": {"this_calculation": ["HISS single point with band energies (12 atoms, 20 k-points, bands at 6 k-points): 51 s on 16 vCPUs (AMD EPYC)."]}}